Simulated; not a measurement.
{"formula": "Ba2TeSe2", "space_group": "I4/mmm", "property": "point defect", "of": {"defect": "S on Se's site"}, "method": {"name": "HSE06 supercell at one k-point, with the atoms held where r²SCAN+rVV10 left them after a search in PBEsol, and corrected for its size", "program": "VASP 6.6.1, with our DFT code for the band gap and the permittivities, and pydefect 0.10.1 for the correction"}, "notes": ["Charges from +2 to −2 were calculated, in a supercell of 50 atoms whose images lie 11.0 Å apart. There, at one mean-value k-point, away from Γ, VASP relaxed 18 defect structures with PBEsol, and then, with r²SCAN+rVV10, the best at each charge that the defect held. A relaxation stops, often at its first step in the second functional, once it is predicted to gain under 4 meV more in the first or 8 meV in the second, and that gain is counted. One that runs out of steps may have up to 50 meV left. The size correction (after Kumagai and Oba) uses a static permittivity of 12 to 27 by axis.", "An electron that might trap itself beside it wasn't sought. Only the nearest neighbours are listed, so longer bonds may be left out.", "The remaining notes are on the crystal's structure and ground state.", "The gap in r²SCAN+rVV10 is typically 20 to 30% too narrow, by our tests."], "caution": "Some of these results are doubtful; see the notes after them.", "structure": {"cell": {"a": 4.527, "c": 16.624}, "sites": [["Ba", "4e", 0, 0, 0.3676], ["Te", "2a", 0, 0, 0], ["Se", "4e", 0, 0, 0.1709]], "relaxed_in": "r²SCAN+rVV10", "starting_structure": "a calculated one from the Alexandria database"}, "values": {"host_band_gap_eV": 1.97, "stable_charges": null, "transition_levels": [{"charges": "0/-2", "above_valence_band_eV": null, "below_conduction_band_eV": null}]}, "ground_state": {"method": "r²SCAN+rVV10", "program": "our DFT code", "energy_above_hull_meV_per_atom": 30, "magnetic_order": "none"}, "notes_on_the_results": {"notes": ["VASP then ran HSE06 on three of the defect's structures and on the perfect cell, with the atoms held. Those are the states that were stable in r²SCAN or might become so, and the hybrid hasn't tested any other charge. The valence-band top is the perfect cell's highest level, moved by r²SCAN's step from its k-point to the true top, and the gap of 2.0 eV is HSE06's by our DFT code. These values leave out spin–orbit coupling, which narrows the ground state's gap by 0.09 eV.", "The study in r²SCAN has these doubts. At a charge of −2, but for the move of the conduction-band bottom to HSE06's, electrons are bound hardly more deeply than in the perfect crystal, if at all, and may lie on the host. So that charge isn't counted. Whether a charge more negative than 0 is stable isn't known, since that turns on an energy that this method can't give. The hybrid ran only on its structures, so a level beside a charge of −2 isn't settled here either.", "As the Fermi level rises through the gap, the defect's charge seems to go from 0 to −2. (0/−2) isn't settled, and came out 1.85 eV above the valence-band top and 0.12 eV below the conduction-band bottom. It takes more than one electron at once (negative U), and there the charge −1 lies 0.10 eV higher. No positive state was found to be stable in the gap.", "Counting from the valence-band top, the study from r²SCAN+rVV10's energies, in the same gap, has (0/−2) at 1.81 eV. Not all of that study's levels are settled.", "At a charge of 0, it has 1 Te at 2.74 Å and 5 Ba at 3.20 Å, where Se had 1 Te at 2.84 Å and 5 Ba at 3.27 Å. At a charge of −2, it has 5 Ba at 2.89 to 3.18 Å and 1 Te at 3.39 Å, where Se had 1 Te at 2.84 Å and 5 Ba at 3.27 Å, and lies 0.6 Å off the site.", "That near the conduction-band bottom, and at so high a charge, (0/−2) may not lie in the gap at all, given the error of the correction for the cell's size."], "on_the_method": {"known_error": "This sort of defect wasn't checked systematically, but donors' levels deeper than 0.1 eV were 0.3 eV from measured ones on average, and anion vacancies' 0.5 eV."}}, "run_times": {"this_property": ["Our DFT code, r²SCAN single point, 2 runs (5 atoms): 6 s (75 k-points) and 6 s (243 k-points) on 4 vCPUs (AMD EPYC).", "Our DFT code, r²SCAN single point with band energies, 3 runs (5 atoms, 75 k-points): from 7 s (bands at 16 k-points) to 11 s (bands at 56 k-points) on 4 vCPUs (AMD EPYC), summing to 25 s.", "Our DFT code, HSE06 single point with band energies (5 atoms, 75 k-points, bands at 5 k-points): 60 s on 16 vCPUs (Intel Xeon).", "Our DFT code, r²SCAN single point with band energies (5 atoms, 147 k-points, bands at 4 k-points): 6 s on 4 vCPUs (Intel Xeon).", "Our DFT code, r²SCAN DFPT Γ-point phonons, permittivity and Born charges with their ground state (5 atoms, 100 k-points, 600-point k-mesh for the density and further k-points of its own for the field's response): 98 s on 4 vCPUs (Intel Xeon).", "pydefect, finite-size charge corrections, 27 runs: 2 to 8 s each on 4 vCPUs (AMD EPYC), summing to 86 s.", "Its runs, timed or not, include those on the perfect crystal, and the semilocal search for the defect's structures."]}}